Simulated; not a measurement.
{"formula": "SrGe6N8", "space_group": "Imm2", "property": "Seebeck coefficient against doping and temperature", "of": {"carriers": "electrons"}, "method": {"name": "Boltzmann equation at a constant relaxation time, on r²SCAN's bands with spin–orbit coupling", "program": "The DFT code and BoltzTraP2 26.3.1", "known_error": "In our only tests with gaps over 1 eV in r²SCAN, on three oxides and TiCoSb, whose gaps reach 2.2 eV, it fell short of all 14 measured coefficients, typically by a third."}, "notes": ["BoltzTraP2 interpolated the bands from 225 k-points that symmetry leaves distinct, and misses further points near the edges by about 1 meV.", "Each mass is that of one parabolic band with as many electrons and the same conductivity or Seebeck coefficient.", "The values without an axis are for grains of all orientations side by side.", "While one sign of carrier conducts, the coefficient depends on how the relaxation time changes with energy, and not on its length. The second set of values has scattering in proportion to the density of states, which in doped crystals missed measurements by more, nearly always falling short, and sometimes had the wrong sign.", "The highest power factor is sought among the dopings of 10¹⁷ to 10²¹ per cm³ that give the coefficient the carriers' own sign, and leave the Fermi level within 0.5 eV of the gap.", "Doping only moves the Fermi level in the static crystal's bands, which is crude at 10²¹ per cm³. Phonon drag and polarons are left out, and whether the crystal can be so doped or so heated isn't calculated.", "The remaining notes are on the crystal's structure and ground state.", "The gap in r²SCAN is typically 20 to 30% too narrow, by our tests."], "structure": {"cell": {"a": 8.277, "b": 9.698, "c": 5.081}, "sites": [["Sr", "2a", 0, 0, 0], ["Ge", "4d", 0, 0.3754, 0.4875], ["Ge", "8e", 0.2054, 0.3406, -0.0003], ["N", "4c", 0.1989, 0, 0.5889], ["N", "4d", 0, 0.3088, 0.1457], ["N", "8e", 0.1871, 0.3096, 0.6407]], "relaxed_in": "r²SCAN", "starting_structure": "a guess, made by putting other elements into another crystal's structure, and relaxing or resizing it with learned potentials"}, "values": {"net_doping_per_cm3": [1e+18, 1e+19, 1e+20, 1e+21], "seebeck_coefficient_microvolt_per_K": {"300 K": [-570, -373, -190, -60], "600 K": [-670, -472, -278, -107], "900 K": [-719, -521, -324, -138]}, "seebeck_coefficient_with_scattering_by_density_of_states_microvolt_per_K": {"300 K": [-501, -305, -129, -30], "600 K": [-601, -403, -212, -62], "900 K": [-658, -460, -265, -92]}, "seebeck_coefficient_by_axis_microvolt_per_K": {"a": {"300 K": [-578, -381, -199, -70], "600 K": [-683, -485, -291, -116], "900 K": [-730, -532, -335, -145]}, "b": {"300 K": [-563, -366, -179, -37], "600 K": [-647, -449, -254, -82], "900 K": [-695, -497, -300, -119]}, "c": {"300 K": [-562, -366, -191, -68], "600 K": [-678, -481, -288, -115], "900 K": [-728, -530, -333, -144]}}, "conductivity_over_relaxation_time_1e18_per_ohm_m_s": {"300 K": [0.028, 0.28, 2.8, 23], "600 K": [0.025, 0.25, 2.5, 21], "900 K": [0.022, 0.22, 2.2, 19]}, "conductivity_over_relaxation_time_by_axis_1e18_per_ohm_m_s": {"a": {"300 K": [0.039, 0.39, 3.9, 39], "600 K": [0.038, 0.38, 3.8, 36], "900 K": [0.035, 0.35, 3.5, 32]}, "b": {"300 K": [0.034, 0.34, 3.3, 21], "600 K": [0.027, 0.27, 2.6, 18], "900 K": [0.021, 0.21, 2.0, 15]}, "c": {"300 K": [0.012, 0.12, 1.1, 11], "600 K": [0.011, 0.11, 1.1, 10], "900 K": [0.0098, 0.098, 0.97, 8.9]}}, "fermi_level_above_the_conduction_band_bottom_eV": {"300 K": [-0.1, -0.04, 0.03, 0.17], "600 K": [-0.27, -0.15, -0.02, 0.15], "900 K": [-0.46, -0.28, -0.1, 0.12]}, "conductivity_mass_in_electron_masses": {"300 K": [1.0, 1.0, 1.0, 1.2], "600 K": [1.1, 1.1, 1.1, 1.3], "900 K": [1.3, 1.3, 1.3, 1.5]}, "seebeck_mass_in_electron_masses": {"300 K": [1.8, 1.8, 1.9, 2.0], "600 K": [2.0, 2.0, 2.0, 1.9], "900 K": [1.9, 1.9, 1.9, 1.8]}, "highest_power_factor_over_relaxation_time_1e10_W_per_m_K2_s": {"300 K": 12, "600 K": 27, "900 K": 38}, "doping_at_that_power_factor_per_cm3": {"300 K": 3e+20, "600 K": 5e+20, "900 K": 6e+20}, "seebeck_coefficient_at_that_power_factor_microvolt_per_K": {"300 K": -116, "600 K": -156, "900 K": -173}, "gap_of_these_bands_eV": 3.42}, "ground_state": {"method": "r²SCAN", "program": "dft", "energy_above_hull_meV_per_atom": 0, "magnetic_order": "none"}, "notes_on_the_results": {"notes": ["The bands have a gap of 3.42 eV, against a gap of 3.42 eV without spin–orbit coupling.", "Within 0.3 eV of their bottom, the conduction bands have minima at a point near k = (0, 0.99, 0.18) (2 valleys) and at a point near k = (0, 0.31, 0) (2 valleys, 0.07 eV higher). Here k is in the reciprocal axes of the conventional cell. Valleys with a barrier of under 15 meV between them count as one."]}, "run_times": {"this_property": ["r²SCAN+SOC single point with band energies, 3 runs (15 atoms, 45 k-points): from 18 s (bands at 42 k-points) to 59 s (bands at 173 k-points) on 16 vCPUs (AMD EPYC), summing to 1.7 min.", "BoltzTraP2, band interpolation and Boltzmann transport (15 atoms, 18 bands, 225 irreducible k-points): 8 s on 4 vCPUs (AMD EPYC).", "BoltzTraP2, band interpolation and search for valleys (15 atoms, 18 bands, 225 irreducible k-points): 4 s on 4 vCPUs (AMD EPYC).", "Together these used 28 vCPU-minutes."]}}